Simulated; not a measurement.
{"formula": "K2CrP2S7", "space_group": "C2/m", "property": "magnetic ordering temperature, exchange couplings and magnons", "method": {"name": "r²SCAN+rVV10 fit to collinear orders' energies, with a classical Monte Carlo", "program": "The DFT code and UppASD 6.0.2", "known_error": "On insulators in our tests, it came within a quarter of the measured ordering temperature for 8 of 17, and was mostly too high."}, "notes": ["The couplings are from the energies of collinear orders, with the relaxed crystal held. 11 runs were made, in cells of up to 48 atoms. The k-meshes have 12 to 18 points.", "The Curie–Weiss temperature is much rougher than an ordering temperature, and can have the wrong sign where couplings compete.", "A coupling's neighbours are the number of such pairs that an atom of its first site has, on average.", "With the same couplings, quantum spins S would have mean-field and Curie–Weiss temperatures (S + 1)/S times as large as these classical ones.", "For Cr, Mn, Fe and Ni, r²SCAN's couplings are about 1.2 to 2.2 times too strong (judging by Alaei et al., arXiv:2504.15764). Classical spins order too low, which partly hides that in the temperature.", "The remaining notes are on the crystal's structure and ground state.", "Without a U, the gap in r²SCAN+rVV10 of a compound with moments on an open d shell can be several times too narrow.", "r²SCAN+rVV10 can choose the wrong magnetic order, or give one to a crystal that really has none."], "caution": "Some of these results are doubtful; see the notes after them.", "values": {"neel_temperature_K": null, "mean_field_temperature_K": 35, "curie_weiss_temperature_K": 18, "model_keeps_the_order": true, "magnon_bandwidth_meV": 11, "fastest_magnon_speed_km_per_s": 2.0, "mean_spins_with_what_they_induce_μB": {"Cr": 3.0}, "chief_couplings": [{"pair": "Cr–Cr", "distance_Å": 3.64, "neighbours": 1, "spins": "parallel", "J_meV": 6.82}, {"pair": "Cr–Cr", "distance_Å": 6.58, "neighbours": 1, "spins": "opposed", "J_meV": -2.29}]}, "structure": {"cell": {"a": 14.263, "b": 10.22, "c": 8.447, "beta": 109.52}, "sites": [["K", "8j", 0.1695, 0.2236, 0.6657], ["Cr", "4g", 0, 0.3221, 0], ["P", "4i", 0.0593, 0, 0.9409], ["P", "4i", 0.3916, 0, 0.6875], ["S", "4i", 0.0064, 0, 0.6925], ["S", "4i", 0.2658, 0, 0.4927], ["S", "4i", 0.3748, 0, 0.9286], ["S", "8j", 0.03, 0.3309, 0.2967], ["S", "8j", 0.136, 0.1676, 0.0387]], "relaxed_in": "r²SCAN+rVV10", "starting_structure": "a guess, made by putting other elements into another crystal's structure, and relaxing or resizing it with learned potentials"}, "ground_state": {"method": "r²SCAN+rVV10", "program": "dft", "energy_above_hull_meV_per_atom": 0, "magnetic_order": "antiferromagnetic"}, "notes_on_the_results": {"notes": ["They are fitted to E = −Σ J e·e over pairs of unit vectors, so a positive J favours parallel spins. There are 4 couplings, out to 8.4 Å, which take in those of longer bonds. Of the couplings, 2 are too small to tell from none, and taken as none. The fit misses the energies by 0.22 meV per spin, where those energies span 9.1 meV per spin. So large a misfit could hide weak couplings that matter, so the results are rough.", "All of one atom's couplings add up to: Cr +9.11 meV. In such a sum each counts as positive where it favours this order. In the model, parallel spins lie 2.3 meV per spin above this order, with the structure held.", "In the model this order is stable against every small turn, so no spiral, canting or other order lies lower.", "In a classical Monte Carlo (UppASD) it orders at 0.91 K, against 35 K in mean field. Its couplings of over a twentieth of the strongest join the spins only into chains. The Monte Carlo's figure then rests on what little holds the order together, and on the shape of the sample that was simulated, so it isn't given as a value. Whether and where the real crystal orders would also depend on quantum fluctuations and on the anisotropy, which is left out.", "The magnons are from linear spin-wave theory without anisotropy. The long waves' speed in the slowest direction couldn't be settled."]}, "run_times": {"this_property": ["r²SCAN+rVV10 single point, 11 runs (spin-polarised): from 19 s to 42 s (both of those: 48 atoms, 12 k-points) on 16 vCPUs (Intel Xeon), summing to 4.9 min.", "UppASD, classical Heisenberg Monte Carlo temperature scan with the model's ground state and spin waves (4 spins and 4 couplings per cell, supercells of some thousands of spins): 19 s on 16 vCPUs (AMD EPYC).", "Together these used 84 vCPU-minutes."]}}